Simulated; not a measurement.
{"formula": "SrSnO3", "space_group": "R-3c", "property": "Seebeck coefficient against doping and temperature", "of": {"carriers": "electrons"}, "method": {"name": "Boltzmann equation at a constant relaxation time, on r²SCAN's bands with spin–orbit coupling", "program": "The DFT code and BoltzTraP2 26.3.1", "known_error": "In our only tests with gaps over 1 eV in r²SCAN, on three oxides and TiCoSb, whose gaps reach 2.2 eV, it fell short of all 14 measured coefficients, typically by a third."}, "notes": ["BoltzTraP2 interpolated the bands from 153 k-points that symmetry leaves distinct, and misses further points near the edges by about 1 meV.", "Each mass is that of one parabolic band with as many electrons and the same conductivity or Seebeck coefficient.", "The values without an axis are for grains of all orientations side by side.", "While one sign of carrier conducts, the coefficient depends on how the relaxation time changes with energy, and not on its length. The second set of values has scattering in proportion to the density of states, which in doped crystals missed measurements by more, nearly always falling short, and sometimes had the wrong sign.", "The highest power factor is sought among the dopings of 10¹⁷ to 10²¹ per cm³ that give the coefficient the carriers' own sign, and leave the Fermi level within 0.5 eV of the gap.", "Doping only moves the Fermi level in the static crystal's bands, which is crude at 10²¹ per cm³. Phonon drag and polarons are left out, and whether the crystal can be so doped or so heated isn't calculated.", "The remaining notes are on the crystal's structure and ground state.", "The gap in r²SCAN is typically 20 to 30% too narrow, by our tests."], "caution": "Some of these results are doubtful; see the notes after them.", "values": {"net_doping_per_cm3": [1e+18, 1e+19, 1e+20, 1e+21], "seebeck_coefficient_microvolt_per_K": {"300 K": [-357, -171, -49, null], "600 K": [-446, -252, -92, null], "900 K": [-499, -304, -129, null]}, "seebeck_coefficient_with_scattering_by_density_of_states_microvolt_per_K": {"300 K": [-308, -132, -30, null], "600 K": [-398, -208, -62, null], "900 K": [-451, -256, -91, null]}, "seebeck_coefficient_by_axis_microvolt_per_K": {"a": {"300 K": [-357, -171, -49, null], "600 K": [-446, -253, -93, null], "900 K": [-500, -304, -130, null]}, "c": {"300 K": [-356, -171, -48, null], "600 K": [-446, -252, -91, null], "900 K": [-498, -303, -128, null]}}, "conductivity_over_relaxation_time_1e18_per_ohm_m_s": {"300 K": [0.081, 0.81, 7.7, null], "600 K": [0.079, 0.79, 7.6, null], "900 K": [0.078, 0.77, 7.5, null]}, "conductivity_over_relaxation_time_by_axis_1e18_per_ohm_m_s": {"a": {"300 K": [0.076, 0.76, 7.2, null], "600 K": [0.075, 0.75, 7.2, null], "900 K": [0.073, 0.73, 7.1, null]}, "c": {"300 K": [0.09, 0.9, 8.5, null], "600 K": [0.088, 0.88, 8.4, null], "900 K": [0.086, 0.86, 8.2, null]}}, "fermi_level_above_the_conduction_band_bottom_eV": {"300 K": [-0.04, 0.04, 0.22, null], "600 K": [-0.14, -0.01, 0.21, null], "900 K": [-0.26, -0.07, 0.19, null]}, "conductivity_mass_in_electron_masses": {"300 K": [0.35, 0.35, 0.37, null], "600 K": [0.36, 0.36, 0.37, null], "900 K": [0.36, 0.36, 0.38, null]}, "seebeck_mass_in_electron_masses": {"300 K": [0.34, 0.34, 0.35, null], "600 K": [0.35, 0.35, 0.35, null], "900 K": [0.35, 0.35, 0.35, null]}, "highest_power_factor_over_relaxation_time_1e10_W_per_m_K2_s": {"300 K": 2.5, "600 K": 6.8, "900 K": 12}, "doping_at_that_power_factor_per_cm3": {"300 K": 2e+19, "600 K": 5e+19, "900 K": 1e+20}, "seebeck_coefficient_at_that_power_factor_microvolt_per_K": {"300 K": -131, "600 K": -130, "900 K": -131}, "gap_of_these_bands_eV": 2.57}, "structure": {"cell": {"a": 5.75, "c": 13.9}, "sites": [["Sr", "6a", 0, 0, 0.25], ["Sn", "6b", 0, 0, 0], ["O", "18e", 0.4389, 0, 0.25]], "relaxed_in": "r²SCAN", "starting_structure": "a calculated one from the Open Quantum Materials Database"}, "ground_state": {"method": "r²SCAN", "program": "dft", "energy_above_hull_meV_per_atom": 0, "magnetic_order": "none"}, "notes_on_the_results": {"notes": ["The bands have a gap of 2.57 eV, against a gap of 2.56 eV without spin–orbit coupling.", "Within 0.3 eV of their bottom, the conduction bands have minima at Γ (one valley).", "A null Seebeck coefficient at one doping is where the Fermi level would lie over 0.5 eV beyond the gap, which wasn't calculated."]}, "run_times": {"this_property": ["r²SCAN+SOC single point with band energies, 3 runs (10 atoms, 4×4×4 k-mesh): from 6 s (bands at 44 k-points) to 31 s (bands at 127 k-points) on 16 vCPUs, summing to 45 s.", "BoltzTraP2, band interpolation and Boltzmann transport (10 atoms, 11 bands, 153 irreducible k-points): 7 s on 4 vCPUs (AMD EPYC).", "BoltzTraP2, band interpolation and search for valleys (10 atoms, 11 bands, 153 irreducible k-points): 3 s on 4 vCPUs (AMD EPYC).", "Together these used 13 vCPU-minutes."]}}